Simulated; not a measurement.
{"formula": "Y4Mg5", "space_group": "I4/mmm", "property": "relaxed structure and formation energy", "method": {"name": "r²SCAN", "program": "dft", "known_error": "On alloys and other crystals with few anions or none in our tests, it missed measured formation enthalpies by 0.05 eV per atom and volumes by 1.5% on average. Its competing phases and elements may have used any of our builds. Put on one zero, their energies agreed within 0.13 meV per atom in nine of ten, but about one magnetic run in fifty ended in another state."}, "notes": ["A learned potential took the relaxation's first steps, and DFT finished it. No distortion of lower symmetry was looked for, except any that an order of spins or orbitals brings, so the crystal may be unstable against one.", "The hull is built from a list of measured and predicted phases of these elements, in the same method. Most of those were relaxed by a learned potential and then loosely by DFT, which in a few left the potential's cell as it was.", "In our tests the cohesive energies of 22 transition metals missed by 0.4 eV per atom on average, and a compound carries its elements' errors in proportion.", "The states at the Fermi level are averaged over about 0.1 eV.", "A label such as Mg1 counts that element's sites, in the structure's order.", "The formation energy is relative to hcp Y (ferromagnetic in r²SCAN, unlike the real metal; the moments lower that metal by about 40 meV per Y atom) and hcp Mg.", "Our list of phases has no other structure of this formula, so none was compared.", "r²SCAN can give a metal moments that are too large, or that the real one lacks, and can choose the wrong order."], "caution": "Some of these results are doubtful; see the notes after them.", "structure": {"cell": {"a": 9.935, "c": 5.044}, "sites": [["Y", "8i", 0.3223, 0, 0], ["Mg", "2a", 0, 0, 0], ["Mg", "8h", 0.3401, 0.3401, 0]], "relaxed_in": "r²SCAN", "before_relaxation": {"source": "a calculated one from the Alexandria database", "space_group": "I4/mmm", "cell": {"a": 9.972, "c": 4.999}, "sites": [["Y", "8i", 0.3238, 0, 0], ["Mg", "2a", 0, 0, 0], ["Mg", "8h", 0.3385, 0.3385, 0]]}}, "values": {"formation_energy_eV_per_atom": -0.045, "energy_above_hull_meV_per_atom": 66, "cohesive_energy_eV_per_atom": 2.83, "band_gap_eV": 0.0, "states_at_fermi_level_per_eV_per_atom": 0.62, "unenhanced_sommerfeld_coefficient_mJ_per_K2_per_mol_of_atoms": 1.46, "density_g_per_cm3": 3.18, "volume_Å3_per_atom": 27.66, "magnetic_order": "ferromagnetic", "kind_of_order_is_decided_in_this_method": false, "net_moment_μB_per_formula_unit": 0.96, "dimensions_of_bonding": 3, "is_polar": false, "nearest_neighbours_Å": {"Mg–Mg": 3.18, "Y–Mg": 3.2}, "neighbours": {"Y": "7 Mg (1 at 3.20, 2 at 3.38 and 4 at 3.39 Å) and 5 Y (1 at 3.53 and 4 at 3.55 Å) [cuboctahedron]", "Mg1": "4 Y at 3.20 Å and 8 Mg at 3.38 Å [cuboctahedron]", "Mg2": "6 Mg (2 at 3.18, 2 at 3.38 and 2 at 3.57 Å) and 6 Y (2 at 3.38 and 4 at 3.39 Å) [cuboctahedron]"}, "lowest_mixture_of_other_formulas": [{"formula": "YMg", "space_group": "Pm-3m", "share_of_atoms": 0.667, "formation_energy_eV_per_atom": -0.112, "structure_is_from": "the Materials Project"}, {"formula": "YMg2", "space_group": "P6_3/mmc", "share_of_atoms": 0.333, "formation_energy_eV_per_atom": -0.108, "structure_is_from": "the Materials Project"}], "energy_above_that_mixture_meV_per_atom": 66}, "notes_on_the_results": {"notes": ["A rougher run with slight opposed spins ended close enough in energy to parallel spins that those may not be the lowest, so the kind of order isn't decided.", "The relaxed crystal is itself among the listed phases, one from Alexandria."]}, "run_times": {"relaxation_and_ground_state": ["The learned potential PET-MAD, first guess at the structure, which DFT may not use (9 atoms): 10 s on 4 vCPUs (AMD EPYC).", "r²SCAN single point, 7 runs (9 atoms): from 5 s (160 k-points, light settings) to 24 s (360 k-points, spin-polarised) on 4 vCPUs (AMD EPYC), summing to 95 s.", "r²SCAN single point, 3 runs (18 atoms, spin-polarised, light settings): from 13 s (80 k-points) to 31 s (96 k-points) on 16 vCPUs (AMD EPYC), summing to 66 s.", "r²SCAN relaxation (9 atoms, 160 k-points, spin-polarised, 4 steps): 12 s on 16 vCPUs (AMD EPYC).", "r²SCAN single point with band energies (9 atoms, 360 k-points, bands at 129 k-points, spin-polarised): 16 s on 16 vCPUs (AMD EPYC).", "Together these used 32 vCPU-minutes."]}}